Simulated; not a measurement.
{"formula": "VPd4Al", "space_group": "P4/mmm", "property": "orbital make-up of the electronic states", "method": {"name": "r²SCAN, with Löwdin's projections of the states", "program": "our DFT code", "known_error": "In our tests on 61 crystals, our DFT code and VASP agreed within 0.05 eV on a centre and 1 point on a share nine times in ten, but another choice of orbitals often changes a share by 10 to 60% of itself, and typically moves a centre by 0.1 eV, or by 0.3 for an early metal's d and 0.7 for a metal's p."}, "notes": ["Our DFT code projects the states on free atoms' orbitals, made orthogonal by Löwdin's method, and our own script averages over energy, so counts and shares are approximate.", "A shell's centre is the mean energy of the middle 80% of its filled states, over all its element's atoms, and its marks are the means around their 10% and 90% points. Its count includes its share of the bonds, so a formally empty shell has one too.", "Energies are from the Fermi level, and states are counted down to −12 eV, or −17 for V 3d and Al 3p. A shell may have gaps between its marks, so its centre is a mean and needn't be a level. Weight in a distant band can pull a mark far out, and the centre too.", "Densities of states are of both spins, and are converged to about 5%, except beside narrow peaks and in dips. Those at the Fermi level are averaged over about 0.1 eV, so beside a steep edge they take in its tail.", "The rest of the states lies in shells that aren't named, such as most elements' outer s, or in no orbital, as between the atoms. Most metals' empty p shells aren't projected on, so their neighbours' counts and shares take in part of that weight.", "The remaining notes are on the crystal's structure and ground state.", "r²SCAN can give a metal moments that are too large, or that the real one lacks, and can choose the wrong order."], "caution": "The crystal's structure or ground state is in some doubt; see the notes after the results.", "structure": {"cell": {"a": 2.822, "c": 10.916}, "sites": [["V", "1a", 0, 0, 0], ["Pd", "2g", 0, 0, 0.3521], ["Pd", "2h", 0.5, 0.5, 0.1633], ["Al", "1d", 0.5, 0.5, 0.5]], "relaxed_in": "r²SCAN", "starting_structure": "a calculated one from the Alexandria database"}, "values": {"filled_shells": {"V 3d": {"electrons_per_atom": 3.7, "centre_eV": -1.73, "lower_mark_eV": -4.3, "upper_mark_eV": -0.2}, "Pd 4d": {"electrons_per_atom": 9.3, "centre_eV": -3.27, "lower_mark_eV": -5.0, "upper_mark_eV": -1.4}, "Al 3p": {"electrons_per_atom": 2.1, "centre_eV": -4.46, "lower_mark_eV": -7.9, "upper_mark_eV": -0.7}}, "states_at_the_fermi_level_per_eV_per_atom": 0.62, "mean_states_per_eV_per_atom_in_ranges_from_the_fermi_level": {"−1.5 to 0 eV": 0.73, "−0.3 to 0 eV": 0.73, "0 to 0.3 eV": 0.48, "0 to 1.5 eV": 0.53}, "shares_at_the_fermi_level_percent": {"V 3d": 41, "Pd 4d": 38, "Al 3p": 8, "the rest": 13}, "states_at_the_fermi_level_per_eV_per_atom_of_its_element": {"V 3d": 1.52, "Pd 4d": 0.35, "Al 3p": 0.28}}, "ground_state": {"method": "r²SCAN", "program": "our DFT code", "energy_above_hull_meV_per_atom": 47, "magnetic_order": "antiferromagnetic"}, "notes_on_the_results": {"notes": ["Within 1.5 eV of the Fermi level the density of states, per eV and atom and averaged over about 0.1 eV, is highest (1.23) at the lower end of that range. Within 1.5 eV of the Fermi level it is lowest (0.45) at +0.20 eV.", "The remaining notes are on the crystal's structure and ground state.", "In its magnetic order, a distortion strains the crystal by up to 0.3%, which is averaged out in the structure that is given."]}, "run_times": {"this_property": ["Our DFT code, r²SCAN single point with density of states (12 atoms, 637 k-points, 3,312-point k-mesh for the density of states, spin-polarised): 2.7 min on 16 vCPUs (Intel Xeon)."]}}